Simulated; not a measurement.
{"formula": "Y5Fe2Bi", "space_group": "I4/mcm", "property": "relaxed structure and formation energy", "method": {"name": "r²SCAN", "program": "our DFT code", "known_error": "On magnetic metals in our tests, it missed measured formation enthalpies by 0.08 eV per atom and volumes by 2% on average. Its competing phases and elements may have used any of our builds. Put on one zero, their energies agreed within 0.13 meV per atom in nine of ten, but about one magnetic run in fifty ended in another state."}, "notes": ["A learned potential took the relaxation's first steps, and DFT finished it. No distortion of lower symmetry was looked for, except any that an order of spins or orbitals brings, so the crystal may be unstable against one.", "The values with spin–orbit coupling rest on a further run, with no atom moved and the spins started along c. All the others leave it out. In our tests on six compounds, our DFT code and VASP differed by 0.01 eV per atom on average in the coupling's effect on the formation energy.", "The hull is built from a list of measured and predicted phases of these elements, in the same method. Most of those were relaxed by a learned potential and then loosely by DFT, which in a few left the potential's cell as it was.", "In our tests the cohesive energies of 22 transition metals missed by 0.4 eV per atom on average, and a compound carries its elements' errors in proportion.", "Without spin–orbit coupling, which lowers free atoms of Tl, Pb, Bi and Po, the cohesive energy is too high.", "The states at the Fermi level are averaged over about 0.1 eV.", "A label such as Y1 counts that element's sites, in the structure's order.", "Our list of phases has no other structure of this formula, so none was compared.", "r²SCAN puts the magnetic metals Cr, Fe and Co too low in energy beside many of their compounds, so one that has been made can seem unstable, most of all where that element is among its competing phases. In our tests, the formation energies of CoSb, Co₂P, Zr₂Co, HfCo₂, FeGe, FeSi and Cr₃Si lay about 0.1 to 0.2 eV per atom above measured ones, but those of Pt's alloys with Cr or Fe (CrPt₃, FePt, FePt₃ and Fe₃Pt) lay about as far below.", "r²SCAN can give a metal moments that are too large, or that the real one lacks, and can choose the wrong order."], "caution": "Some of these results are doubtful; see the notes after them.", "structure": {"cell": {"a": 7.554, "c": 14.875}, "sites": [["Y", "4c", 0, 0, 0], ["Y", "16l", 0.1675, 0.6675, 0.1346], ["Fe", "8h", 0.3853, 0.8853, 0], ["Bi", "4a", 0, 0, 0.25]], "relaxed_in": "r²SCAN", "before_relaxation": {"source": "a calculated one from the Alexandria database", "space_group": "I4/mcm", "cell": {"a": 7.512, "c": 14.797}, "sites": [["Y", "4c", 0, 0, 0], ["Y", "16l", 0.1682, 0.6682, 0.1328], ["Fe", "8h", 0.3896, 0.8896, 0], ["Bi", "4a", 0, 0, 0.25]]}}, "values": {"formation_energy_eV_per_atom": -0.242, "energy_above_hull_meV_per_atom": 64, "cohesive_energy_eV_per_atom": 4.27, "band_gap_eV": 0.0, "states_at_fermi_level_per_eV_per_atom": 0.42, "unenhanced_sommerfeld_coefficient_mJ_per_K2_per_mol_of_atoms": 0.99, "density_g_per_cm3": 5.99, "volume_Å3_per_atom": 26.52, "magnetic_order": "antiferromagnetic", "kind_of_order_is_decided_in_this_method": true, "net_moment_μB_per_formula_unit": 0.0, "formation_energy_with_spin_orbit_eV_per_atom": -0.231, "band_gap_with_spin_orbit_eV": 0.0, "states_at_fermi_level_with_spin_orbit_per_eV_per_atom": 0.43, "dimensions_of_bonding": 3, "is_polar": false, "nearest_neighbours_Å": {"Fe–Fe": 2.45, "Y–Fe": 2.95, "Y–Bi": 3.29}, "neighbours": {"Y1": "4 Fe at 3.04 Å, 8 Y at 3.45 Å and 2 Bi at 3.72 Å", "Y2": "3 Fe (2 at 2.95 and 1 at 3.07 Å), 2 Bi at 3.29 Å and 3 Y (2 at 3.45 and 1 at 3.58 Å)", "Fe": "1 Fe at 2.45 Å and 8 Y (4 at 2.95, 2 at 3.04 and 2 at 3.07 Å)", "Bi": "10 Y (8 at 3.29 and 2 at 3.72 Å)"}, "lowest_mixture_of_other_formulas": [{"formula": "Y6Fe13Bi", "space_group": "I4/mcm", "share_of_atoms": 0.385, "formation_energy_eV_per_atom": -0.16, "structure_is_by_analogy": true}, {"formula": "Y", "share_of_atoms": 0.333}, {"formula": "Y5Bi3", "space_group": "Pnma", "share_of_atoms": 0.282, "formation_energy_eV_per_atom": -0.866, "structure_is_from": "the Materials Project"}], "energy_above_that_mixture_meV_per_atom": 64}, "notes_on_the_results": {"notes": ["The formation energy is relative to hcp Y (ferromagnetic in r²SCAN, unlike the real metal; the moments lower that metal by about 40 meV per Y atom), ferromagnetic bcc Fe and rhombohedral Bi.", "In its magnetic order, a distortion strains the crystal by up to 1.4% and shifts atoms by up to 0.05 Å, which is averaged out in the structure that is given."]}, "run_times": {"relaxation_and_ground_state": ["The learned potential PET-OMat, first guess at the structure, which DFT may not use (16 atoms): 9 s on 4 vCPUs (Intel Xeon).", "Our DFT code, r²SCAN single point, 2 runs (16 atoms, spin-polarised): 42 s (3×3×3 k-mesh) and 57 s (75 k-points, light settings) on 4 vCPUs (AMD EPYC).", "Our DFT code, r²SCAN relaxation, 3 runs (spin-polarised): from 40 s (16 atoms, 5×5×5 k-mesh, 8 steps) to 2.2 min (32 atoms, 48 k-points, 6 steps) on 16 vCPUs, summing to 4.9 min.", "Our DFT code, r²SCAN single point, 2 runs (16 atoms, 75 k-points, light settings): 12 s and 23 s (spin-polarised) on 4 vCPUs (AMD EPYC).", "Our DFT code, r²SCAN single point, 13 runs (spin-polarised): from 13 s (16 atoms, 75 k-points, light settings) to 2.0 min (32 atoms, 128 k-points) on 16 vCPUs (AMD EPYC), summing to 8.4 min.", "Our DFT code, r²SCAN single point with band energies (32 atoms, 128 k-points, bands at 77 k-points, spin-polarised): 2.4 min on 16 vCPUs (AMD EPYC).", "Our DFT code, r²SCAN single point with density of states (32 atoms, 36 k-points, 288-point k-mesh for the density of states, spin-polarised): 81 s on 16 vCPUs (AMD EPYC).", "Our DFT code, r²SCAN+SOC single point with density of states (32 atoms, 36 k-points, 288-point k-mesh for the density of states): 6.1 min on 16 vCPUs (AMD EPYC).", "Together these used 6.3 vCPU-hours."]}}